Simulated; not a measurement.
{"material": "HfO2 with Ba on 3.12% of the cation sites and compensating vacancies on 1.56% of the O sites, as a (111) film at -1% biaxial strain", "series": ["Fluorite oxides with 1 Ba on cation sites and 1 anion vacancy, in a cell of 32 formula units, as a (111) film at -1% strain: the host changes", "HfO2 with 1 X on cation sites and 1 anion vacancy, in a cell of 32 formula units, as a (111) film at -1% strain: the element X changes", "HfO2 with 1 Ba on cation sites and 1 anion vacancy, in a cell of 32 formula units, as a (111) film: the strain changes"], "method": "Plane-wave PAW DFT in our DFT code, with static nuclei, in a neutral periodic cell of 32 formula units, Hf31BaO63. Structures were searched with the learned potential PET-MAD, which also proposed the steps, and relaxed on r²SCAN+rVV10's forces at the k-point (¼, ¼, ¼). Values in r²SCAN, PBEsol and LDA are each relaxed again in that functional, on its own lattice, and HSE06's are single points on the r²SCAN+rVV10 structures. Energies, gaps and charges are taken on four k-points that include Γ, after a search for lower electronic states, which also tries spin in the main method, and in the others if the gap is narrow. A gap is between the last filled and the first empty level there, a defect's included. The smooth cutoff is centred at 570 eV, or 510 eV in HSE06. The film is a bulk cell with no surfaces, whose plane is held at this strain from the same composition's stress-free polar phase (positive is tensile). It can stretch and shear out of that plane. The polar phase's long axis is a, its polar and spacer layers alternate along b, and its polar axis is c. Space groups are those of the pure oxides. The starting state was tested for a plateau by relaxing its atoms further, towards 0.001 eV/Å, and then its cell if they moved, and any fall of over 0.5 meV per formula unit was kept. The reversed states and any minimum on a route weren't tested so. The cations are in one fixed quasi-random arrangement. Coordinations are Hoppe's effective ones, with their weighted bond lengths. The dopants' and vacancies' sites aren't searched again in the reversed state, so it can differ in energy. Uniform reversal is a climbing elastic band on which the rows of anions along c are held in step, as is the ions' net shift along a and b. The atoms are otherwise free. A barrier is its top over the starting state. That top wasn't tested for a second unstable direction, so a lower way may lie beside it. The polarisation is half the charge that a reversal moves along c, by Berry phases. Those phases, and the images' and the reversed state's energies, are at (¼, ¼, ¼). The steepest slope is the field along c at which the band's own path would run downhill throughout. Nothing is relaxed in a field, so it only estimates the intrinsic coercive field. Real films switch by nuclei and moving walls, at lower fields. The free path holds no atoms, and its barrier depends on the cell's size. It was searched with PET-MAD, on which its way between the saddles rests. The other methods have only the saddle that is highest in the main one.", "known_errors": ["The checks against measurements give mean differences, for r²SCAN+rVV10 unless another method is named. Our marks were set beforehand. A value's is in brackets, and changes between compositions or stresses have to be within 50% of their size, with 80% going the right way.", "The polarisation by the tetragonal route, against spontaneous ones inferred from Y-doped HfO2 films: 12% off on 3 values (mark 20%). This met our marks.", "That polarisation, against √3 times the remanent one of (111) HfO2 films with Ce, Y or Zr: 2.1 times as large on 5 values (mark 20%); the changes are 46% off; 2 of 2 go the right way. This missed our marks. A remanent value counts only the part of a film that is polar and switches.", "The steepest slope of a uniform reversal's energy against its polarisation, on the route where it's least, against the coercive fields along c of (111) HfO2 films with Ce, Y or Zr: 7.7 times as large on 5 values (mark 50%). This missed our marks. Films switch by nuclei and moving walls.", "Barriers have no measured values. Other dopants weren't checked, nor the effects of vacancies or strain.", "VASP's r²SCAN+rVV10 differs by 4% on 22 barriers (of 74 meV per formula unit on average).", "In undoped crystals, on 24 barriers (of 106 meV per formula unit on average), the differences from the RPA are 5% for r²SCAN+rVV10, 7% for r²SCAN, 5% for PBEsol, 9% for LDA and 12% for HSE06.", "The free path is searched twice, the second time harder, and the lower sound one is kept. ", "Our DFT code warns that the Berry phases' mesh is coarse, but 2×2×4 k-points changed 15 polarisations by 0.3% at most.", "Another quasi-random arrangement of the dopants changed 48 uniform barriers by 11% on average, and 37 meV per formula unit at most."], "doubts": ["Some of these results are doubtful; see the notes after them."], "starting_state": {"r²SCAN+rVV10": {"a_b_c_A": [5.23, 5.0, 5.049], "angles_deg": [89.3, 89.4, 89.3], "volume_per_cation_site_A3": 33.0, "by_element": {"Ba": {"coordination": 6.9, "bond_A": 2.581, "bader_charge_e": 1.52}, "Hf": {"coordination": 6.7, "bond_A": 2.122, "bader_charge_e": 2.72}, "O": {"coordination": 3.3, "bond_A": 2.122, "bader_charge_e": -1.36}}, "mean_anion_shifts_from_fluorite_A": {"tetragonal_along_a": 0.349, "polar_along_c": 0.298, "antipolar_along_c": 0.298}, "mean_stress_in_the_plane_GPa": -4.3}, "gap_eV": {"r²SCAN+rVV10": 4.48, "HSE06": 5.56}}, "uniform_reversal": {"by the tetragonal structure": {"motion": "The threefold oxygens go back through their fluorite sites, and the same layers end polar.", "barrier_meV_per_formula_unit": {"r²SCAN+rVV10": 87.2, "r²SCAN": 81.0, "PBEsol": 77.7, "LDA": 82.3, "HSE06": 72.3}, "polarisation_uC_per_cm2": {"r²SCAN+rVV10": 50.8, "r²SCAN": 49.1, "PBEsol": 51.3, "LDA": 53.6}, "steepest_slope_as_a_field_there_and_back_MV_per_cm": {"r²SCAN+rVV10": [14.8, 8.0], "PBEsol": [13.6, 8.1], "LDA": [15.3, 8.4]}, "reversed_state's_energy_meV_per_formula_unit": {"r²SCAN+rVV10": 65.3, "r²SCAN": 60.8, "PBEsol": 56.6, "LDA": 60.9}, "no_field": "In r²SCAN the band takes another way, or is too irregular for one.", "r²SCAN+rVV10": {"band": "It began as a straight one by the undistorted tetragonal structure, since a band by way of the relaxed tetragonal minimum was higher.", "polarisation_normal_to_the_film_uC_per_cm2": 29.9, "anions'_mean_travel_against_the_cations_A": 0.545, "effective_charge_of_an_anion_over_that_travel_e": -1.95, "images": {"charge_switched_uC_per_cm2": [0.0, 5.9, 13.1, 22.4, 32.5, 42.8, 53.7, 55.3, 64.3, 79.4, 88.0, 95.3, 101.7], "energy_meV_per_formula_unit": [0.0, 7.3, 27.9, 53.0, 68.8, 74.6, 65.7, 73.4, 80.8, 87.3, 82.9, 71.6, 65.3], "largest_force_left_eV_per_A": 0.04}}, "top": {"r²SCAN+rVV10": {"a_b_c_A": [5.232, 5.044, 5.075], "angles_deg": [88.5, 89.0, 88.8], "volume_per_cation_site_A3": 33.46, "by_element": {"Ba": {"coordination": 7.0, "bond_A": 2.531, "bader_charge_e": 1.52}, "Hf": {"coordination": 6.4, "bond_A": 2.116, "bader_charge_e": 2.73}, "O": {"coordination": 3.2, "bond_A": 2.119, "bader_charge_e": -1.37}}, "mean_anion_shifts_from_fluorite_A": {"tetragonal_along_a": 0.31, "polar_along_c": -0.124, "antipolar_along_c": -0.116}, "mean_stress_in_the_plane_GPa": -3.9}, "gap_eV": {"r²SCAN+rVV10": 4.31, "HSE06": 5.43}}}, "with the layers changing roles": {"motion": "The spacer layers turn polar as the polar ones turn into spacers. Halfway is the Pbcn structure, or the tetragonal one where the antipolar shift vanishes.", "barrier_meV_per_formula_unit": {"r²SCAN+rVV10": 88.1, "r²SCAN": 71.5, "PBEsol": 77.0, "LDA": 81.4, "HSE06": 66.8}, "polarisation_uC_per_cm2": {"r²SCAN+rVV10": 51.1, "r²SCAN": 49.1, "PBEsol": 51.3, "LDA": 53.8}, "steepest_slope_as_a_field_there_and_back_MV_per_cm": {"r²SCAN": [12.9, 7.8], "PBEsol": [14.2, 11.2], "LDA": [14.8, 11.1]}, "reversed_state's_energy_meV_per_formula_unit": {"r²SCAN+rVV10": 38.5, "r²SCAN": 34.5, "PBEsol": 34.8, "LDA": 39.7}, "no_field": "In r²SCAN+rVV10 the band takes another way, or is too irregular for one.", "antipolar_shift_near_halfway_A": {"r²SCAN+rVV10": 0.12, "r²SCAN": 0.25, "PBEsol": 0.06, "LDA": 0.02}, "r²SCAN+rVV10": {"polarisation_normal_to_the_film_uC_per_cm2": 30.1, "anions'_mean_travel_against_the_cations_A": 0.55, "effective_charge_of_an_anion_over_that_travel_e": -1.95, "images": {"charge_switched_uC_per_cm2": [0.0, 7.2, 15.5, 25.5, 37.6, 52.8, 70.2, 66.1, 66.1, 79.8, 89.1, 96.7, 102.3], "energy_meV_per_formula_unit": [0.0, 10.2, 33.9, 58.6, 73.6, 80.3, 88.2, 87.8, 87.8, 79.1, 60.3, 44.0, 38.5], "largest_force_left_eV_per_A": 0.06}}, "top": {"r²SCAN+rVV10": {"a_b_c_A": [5.319, 5.028, 5.097], "angles_deg": [88.5, 87.9, 88.0], "volume_per_cation_site_A3": 34.02, "by_element": {"Ba": {"coordination": 6.7, "bond_A": 2.561, "bader_charge_e": 1.53}, "Hf": {"coordination": 6.0, "bond_A": 2.102, "bader_charge_e": 2.72}, "O": {"coordination": 3.0, "bond_A": 2.105, "bader_charge_e": -1.36}}, "mean_anion_shifts_from_fluorite_A": {"tetragonal_along_a": 0.347, "polar_along_c": -0.072, "antipolar_along_c": 0.161}, "mean_stress_in_the_plane_GPa": -2.0}, "gap_eV": {"r²SCAN+rVV10": 4.64, "HSE06": 5.74}}}, "across the cation planes": {"motion": "The threefold oxygens go on through a plane of cations, by the Pbcm structure. That moves charge the opposite way to the other two routes.", "barrier_meV_per_formula_unit": {"r²SCAN+rVV10": 151.7, "r²SCAN": 163.2, "PBEsol": 151.2, "LDA": 148.0, "HSE06": 173.7}, "polarisation_uC_per_cm2": {"r²SCAN+rVV10": 63.6, "r²SCAN": 65.1, "PBEsol": 63.7, "LDA": 63.3}, "steepest_slope_as_a_field_there_and_back_MV_per_cm": {"r²SCAN+rVV10": [18.4, 20.7], "r²SCAN": [19.2, 21.2], "PBEsol": [19.2, 21.4], "LDA": [20.0, 22.6]}, "reversed_state's_energy_meV_per_formula_unit": {"r²SCAN+rVV10": -2.6, "r²SCAN": -2.3, "PBEsol": -2.3, "LDA": -2.7}, "r²SCAN+rVV10": {"polarisation_normal_to_the_film_uC_per_cm2": 37.4, "anions'_mean_travel_against_the_cations_A": 0.648, "effective_charge_of_an_anion_over_that_travel_e": -2.05, "images": {"charge_switched_uC_per_cm2": [0.0, 7.6, 18.6, 32.0, 47.5, 65.5, 82.6, 97.3, 109.6, 119.8, 127.1], "energy_meV_per_formula_unit": [0.0, 9.9, 43.2, 93.5, 136.6, 151.5, 136.6, 93.8, 42.6, 7.4, -2.6], "largest_force_left_eV_per_A": 0.07}}, "top": {"r²SCAN+rVV10": {"a_b_c_A": [5.241, 4.958, 5.021], "angles_deg": [90.1, 89.5, 89.6], "volume_per_cation_site_A3": 32.62, "by_element": {"Ba": {"coordination": 7.3, "bond_A": 2.612, "bader_charge_e": 1.52}, "Hf": {"coordination": 6.2, "bond_A": 2.113, "bader_charge_e": 2.71}, "O": {"coordination": 3.1, "bond_A": 2.105, "bader_charge_e": -1.36}}, "mean_anion_shifts_from_fluorite_A": {"tetragonal_along_a": 0.365, "polar_along_c": 0.627, "antipolar_along_c": 0.626}, "mean_stress_in_the_plane_GPa": -1.4}, "gap_eV": {"r²SCAN+rVV10": 4.14, "HSE06": 5.19}}}}, "easiest_uniform_route": {"r²SCAN+rVV10": "by the tetragonal structure or with the layers changing roles (within 2 meV)", "r²SCAN": "with the layers changing roles", "PBEsol": "with the layers changing roles or by the tetragonal structure (within 2 meV)", "LDA": "with the layers changing roles or by the tetragonal structure (within 2 meV)", "HSE06": "with the layers changing roles"}, "lowest_free_path_found": {"search": "PET-MAD relaxed 14 paths, towards 3 reversed states. The one that was kept, by its r²SCAN+rVV10 top, began as the route across the cation planes, taken by single rows of oxygen. It has 6 high summits in PET-MAD, of which r²SCAN+rVV10 refined 1.", "barrier_meV_per_formula_unit": {"r²SCAN+rVV10": 40.4, "r²SCAN": 39.4, "PBEsol": 36.7, "LDA": 39.7, "HSE06": 37.2}, "PET-MAD": {"deepest_well_on_the_way_under_both_polar_states_meV_per_formula_unit": 16}, "r²SCAN+rVV10": {"barrier_eV_per_cell": 1.29, "barrier_over_the_lowest_uniform_one": 0.46, "rows_of_oxygen_at_the_top": {"under a fifth of the way": 6, "on their way": 2, "over four fifths of the way": 0}}, "top": {"r²SCAN+rVV10": {"a_b_c_A": [5.2, 5.027, 5.108], "angles_deg": [88.4, 89.0, 89.4], "volume_per_cation_site_A3": 33.36, "by_element": {"Ba": {"coordination": 7.0, "bond_A": 2.589, "bader_charge_e": 1.52}, "Hf": {"coordination": 6.6, "bond_A": 2.122, "bader_charge_e": 2.72}, "O": {"coordination": 3.3, "bond_A": 2.121, "bader_charge_e": -1.36}}, "mean_anion_shifts_from_fluorite_A": {"tetragonal_along_a": 0.331, "polar_along_c": 0.416, "antipolar_along_c": 0.418}, "mean_stress_in_the_plane_GPa": -1.5}, "gap_eV": {"r²SCAN+rVV10": 4.55, "HSE06": 5.64}}}, "changes": {"from": "HfO2 with Ba on 3.12% of the cation sites and compensating vacancies on 1.56% of the O sites, as a (111) film at 0% biaxial strain", "the barrier to uniform reversal by the tetragonal structure, in meV per formula unit": {"r²SCAN+rVV10": 8.7, "r²SCAN": 7.2, "PBEsol": 6.8, "LDA": 7.6, "HSE06": 3.3, "methods_agree_on_the_sign": "yes"}, "the barrier to uniform reversal with the layers changing roles, in meV per formula unit": "Not compared, as the two cases' bands pass by different structures halfway.", "the barrier to uniform reversal across the cation planes, in meV per formula unit": {"r²SCAN+rVV10": -6.6, "r²SCAN": -6.4, "PBEsol": -6.7, "LDA": -7.0, "HSE06": -9.3, "methods_agree_on_the_sign": "yes"}, "the barrier on the lowest free path found, in meV per formula unit": {"r²SCAN+rVV10": -11.3, "r²SCAN": -11.1, "PBEsol": -10.4, "LDA": -10.9, "HSE06": -10.9, "methods_agree_on_the_sign": "yes"}, "the polarisation that reverses by the tetragonal structure, in μC/cm²": {"r²SCAN+rVV10": 1.8, "r²SCAN": 2.0, "PBEsol": 1.9, "LDA": 2.0, "methods_agree_on_the_sign": "yes"}, "the polarisation that reverses across the cation planes, in μC/cm²": {"r²SCAN+rVV10": -1.2, "r²SCAN": -1.2, "PBEsol": -1.2, "LDA": -1.2, "methods_agree_on_the_sign": "yes"}}, "r²SCAN+rVV10_structure_at_the_top_by_the_tetragonal_structure": {"cell_A": [[10.462, 0.15, 0.109], [0.061, 10.087, 0.109], [0.061, 0.15, 10.149]], "fractional_positions": {"Ba": "0.9825 0.9806 0.0042", "Hf": "0.0011 0.0052 0.5270; 0.9998 0.2396 0.2707; 0.0171 0.2537 0.7804; 0.9916 0.5080 0.0312; 0.9918 0.4987 0.5162; 0.9943 0.7484 0.2793; 0.0318 0.7231 0.7676; 0.2527 0.0023 0.2717; 0.2714 0.0143 0.7851; 0.2393 0.2472 0.0308; 0.2393 0.2502 0.5238; 0.2563 0.5081 0.2801; 0.2743 0.5089 0.7878; 0.2412 0.7437 0.0380; 0.2442 0.7584 0.5255; 0.4931 0.0111 0.0301; 0.4847 0.0026 0.5266; 0.5046 0.2381 0.2799; 0.5123 0.2538 0.7760; 0.4924 0.5118 0.0314; 0.4821 0.4985 0.5223; 0.5101 0.7428 0.2832; 0.5105 0.7460 0.7689; 0.7580 0.0073 0.2856; 0.7597 0.0340 0.7657; 0.7347 0.2470 0.0320; 0.7493 0.2609 0.5250; 0.7559 0.5042 0.2826; 0.7705 0.5184 0.7835; 0.7389 0.7440 0.0389; 0.7538 0.7616 0.5334", "O": "0.1406 0.1213 0.1573; 0.1015 0.1307 0.4023; 0.1530 0.1077 0.6439; 0.1288 0.1282 0.8895; 0.0737 0.3505 0.1179; 0.1506 0.3740 0.3792; 0.0814 0.3541 0.6194; 0.1751 0.3627 0.8725; 0.1344 0.6037 0.1515; 0.1017 0.6309 0.4051; 0.1553 0.6139 0.6545; 0.1239 0.6117 0.9079; 0.1097 0.8477 0.1572; 0.1535 0.8835 0.3983; 0.0872 0.8546 0.6308; 0.1690 0.8562 0.8745; 0.3877 0.1414 0.1510; 0.3506 0.1287 0.3990; 0.3983 0.1375 0.6508; 0.3669 0.1465 0.9023; 0.3255 0.4043 0.1200; 0.4037 0.3829 0.3795; 0.3305 0.3919 0.6297; 0.4289 0.4064 0.8738; 0.3873 0.6419 0.1565; 0.3505 0.6316 0.4040; 0.4035 0.6334 0.6520; 0.3671 0.6473 0.9041; 0.3353 0.9034 0.1153; 0.4038 0.8811 0.3847; 0.3404 0.8875 0.6360; 0.4406 0.9064 0.8680; 0.6335 0.1043 0.1520; 0.6024 0.1074 0.4008; 0.6439 0.1336 0.6464; 0.6107 0.1258 0.9005; 0.5725 0.3486 0.1213; 0.6577 0.3510 0.3688; 0.5857 0.3678 0.6233; 0.6727 0.3720 0.8756; 0.6338 0.6053 0.1554; 0.6015 0.6059 0.4018; 0.6569 0.6340 0.6578; 0.6156 0.6341 0.9058; 0.5771 0.8472 0.1179; 0.6565 0.8530 0.3774; 0.5964 0.8750 0.6338; 0.7347 0.8872 0.8966; 0.8701 0.1445 0.1585; 0.8536 0.1299 0.4060; 0.9030 0.1443 0.6467; 0.8547 0.1636 0.8836; 0.8236 0.4020 0.1159; 0.9029 0.3841 0.3787; 0.8299 0.4056 0.6240; 0.9316 0.4168 0.8636; 0.8883 0.6291 0.1579; 0.8483 0.6302 0.4057; 0.9067 0.6372 0.6471; 0.8747 0.6603 0.9030; 0.8301 0.8675 0.1577; 0.9054 0.8867 0.3911; 0.8441 0.9024 0.6355"}}, "notes_on_the_results": {"doubts": ["A force of 0.06 eV/Å is left in the top of the route with the layers changing roles.", "In r²SCAN+rVV10 the band with the layers changing roles turns sharply at its highest image, which thus wasn't climbing when the band ended. So that barrier is only that image's height, and may be no saddle's."]}, "run_times": ["tighter r²SCAN+rVV10 relaxations of the phases in our DFT code, 6 runs (95 atoms): 55 to 193 s each on 8 vCPUs (AMD EPYC, Intel Xeon).", "one route's r²SCAN+rVV10 relaxations and elastic bands in our DFT code, with starts and steps from PET-MAD, 4 runs (95 atoms): 1,333 to 3,268 s each on 8 vCPUs (Intel Xeon).", "a search for paths with PET-MAD, and its r²SCAN+rVV10 saddles in our DFT code, 2 runs (95 atoms): 1,368 to 3,074 s each on 16 vCPUs (AMD EPYC, Intel Xeon).", "r²SCAN+rVV10 single points in our DFT code, with a search for lower electronic states and Bader charges (95 atoms): 1,538 s on 8 vCPUs (AMD EPYC).", "the phases, bands and saddle relaxed again in r²SCAN, in our DFT code, with steps from PET-MAD (95 atoms): 6,263 s on 8 vCPUs (Intel Xeon).", "tighter r²SCAN relaxations of the phases in our DFT code (95 atoms): 394 s on 8 vCPUs (AMD EPYC).", "r²SCAN single points in our DFT code, with a search for lower electronic states (95 atoms): 1,216 s on 8 vCPUs (AMD EPYC).", "the phases, bands and saddle relaxed again in PBEsol, in our DFT code, with steps from PET-MAD (95 atoms): 2,346 s on 8 vCPUs (Intel Xeon).", "tighter PBEsol relaxations of the phases in our DFT code (95 atoms): 298 s on 8 vCPUs (Intel Xeon).", "PBEsol single points in our DFT code, with a search for lower electronic states (95 atoms): 362 s on 8 vCPUs (Intel Xeon).", "the phases, bands and saddle relaxed again in LDA, in our DFT code, with steps from PET-MAD (95 atoms): 3,326 s on 8 vCPUs (AMD EPYC).", "tighter LDA relaxations of the phases in our DFT code (95 atoms): 623 s on 8 vCPUs (Intel Xeon).", "LDA single points in our DFT code, with a search for lower electronic states (95 atoms): 587 s on 8 vCPUs (Intel Xeon).", "HSE06 single points in our DFT code, with a search for lower electronic states (95 atoms): 78 s on one H100.", "r²SCAN+rVV10 single points in our DFT code, with a search for lower electronic states and Berry phases (95 atoms): 3,918 s on 8 vCPUs (Intel Xeon).", "r²SCAN single points in our DFT code, with a search for lower electronic states and Berry phases (95 atoms): 2,464 s on 8 vCPUs (AMD EPYC).", "PBEsol single points in our DFT code, with a search for lower electronic states and Berry phases (95 atoms): 1,011 s on 8 vCPUs (Intel Xeon).", "LDA single points in our DFT code, with a search for lower electronic states and Berry phases (95 atoms): 535 s on 8 vCPUs (AMD EPYC)."]}